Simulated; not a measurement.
{"formula": "Sr4SeS3", "space_group": "C2/m", "property": "point defect", "of": {"defect": "Se on S's site", "site": ["S", "2d", 0, 0.5, 0.5]}, "method": {"name": "r²SCAN+rVV10 supercell at one k-point, searched from several starting structures in PBEsol, corrected for its size, and set against HSE06's band edges", "program": "VASP 6.6.1, with our DFT code for the band edges and the permittivity, and pydefect 0.10.1 for the correction", "known_error": "This sort of defect wasn't checked systematically, but donors' levels deeper than 0.1 eV were 0.4 eV from measured ones on average, and anion vacancies' 0.6 eV, and localised holes were up to 0.8 eV too deep; formation energies were 0.5 eV off for Schottky and Frenkel pairs, nearly all in halides, and a like calculation of neutral oxygen vacancies was 0.8 eV off."}, "notes": ["The remaining notes are on the crystal's structure and ground state.", "The gap in r²SCAN+rVV10 is typically 20 to 30% too narrow, by our tests."], "caution": "Some of these results are doubtful; see the notes after them.", "values": {"host_band_gap_eV": 3.27, "stable_charges": [1, 0], "transition_levels": [{"charges": "+1/0", "above_valence_band_eV": 0.01, "below_conduction_band_eV": 3.27}], "formation_energy_with_fermi_level_at_valence_band_top_eV": {"+1": 0.0, "0": 0.01}, "formation_energy_with_fermi_level_in_mid_gap_eV": 0.01, "growth_for_these_energies": {"favours_the_defect": "most", "chemical_potentials_from_elements_at_0_K_eV": {"Se": 0.0, "S": -0.2}, "in_equilibrium_with": ["the phases into which the crystal would decompose, in its place", "solid SrS from the Materials Project", "solid SrSe from the Materials Project"]}, "unpaired_electrons": {"+1": 1, "0": 0}}, "structure": {"cell": {"a": 14.241, "b": 4.293, "c": 7.44, "beta": 100.04}, "sites": [["Sr", "4i", 0.1255, 0, 0.3804], ["Sr", "4i", 0.3714, 0, 0.129], ["Se", "2a", 0, 0, 0], ["S", "2d", 0, 0.5, 0.5], ["S", "4i", 0.2514, 0, 0.7491]], "relaxed_in": "r²SCAN+rVV10", "starting_structure": "a calculated one from the Materials Project"}, "ground_state": {"method": "r²SCAN+rVV10", "program": "our DFT code", "energy_above_hull_meV_per_atom": 5, "magnetic_order": "none"}, "notes_on_the_results": {"notes": ["Charges from +2 to −2 were calculated, in a supercell of 48 atoms whose images lie 11.4 Å apart. There, at one mean-value k-point, away from Γ, VASP relaxed 18 defect structures with PBEsol, and then, with r²SCAN+rVV10, the best at each charge that the defect held. A relaxation stops, often at its first step in the second functional, once it is predicted to gain under 4 meV more in the first or 8 meV in the second, and that gain is counted. One that runs out of steps may have up to 50 meV left. The size correction (after Kumagai and Oba) uses a static permittivity of 10.3. Of two sites it is on the one that is lowest at a charge of 0, by 0.02 eV in PBEsol. Its other charges were started only there, and on another site its levels may differ.", "Aligned by the mean electrostatic potential, HSE06's valence-band top lies 0.37 eV below r²SCAN+rVV10's, and its conduction-band bottom 0.21 eV above r²SCAN+rVV10's, whose gap is 2.70 eV with the supercell's settings. Unless it is said below, a deep level stays put while those edges move, so its depth changes by that edge's shift.", "At the level (+1/0) the hole is localised on a pair of Se that were 4.30 Å apart, though it is at the point of spreading. Its energy is taken from the orbital that it empties, in the distorted cell with that orbital filled, since r²SCAN would spread it out, and moves with the valence-band top from r²SCAN to HSE06.", "At a charge of 0, it has 6 Sr at 3.08 Å, where S had 6 Sr at 3.03 Å. At a charge of +1 the defect has the localised hole. It is shared by two Se, which close from 4.30 to 3.91 Å and hold 38% and 29% of its orbital.", "These energies put the crystal 5 meV per atom above its competing phases of other formulas, which is within the functional's error, so it is taken as level with them, which narrows the chemical potentials' range or fixes them.", "These further numbers aren't settled. The distortion that traps the hole costs 0.55 eV, so that its light would peak at 2.72 eV.", "With the Fermi level at the valence-band top, the formation energy is 1.17 eV at a charge of +2. By these runs that charge is never stable, and in a larger cell the defect may not keep it.", "The level (+1/0) lies so near the valence-band top that the charge +1 may not be stable. An electron that might trap itself beside it wasn't sought. Only the nearest neighbours are listed, so longer bonds may be left out. HSE06 often makes so wide a gap too narrow, by a few tenths of an eV or, in the widest, by over 2 eV, so levels may lie further from one edge or both than is given, and one just inside the true gap may be missed. The edges' error also passes into the formation energies of charged states, and of those with a shallow or localised carrier."]}, "run_times": {"this_property": ["Our DFT code, r²SCAN single point, 2 runs (8 atoms): 8 s (48 k-points) and 12 s (200 k-points) on 4 vCPUs (AMD EPYC).", "Our DFT code, r²SCAN single point with band energies, 3 runs (8 atoms, 48 k-points): from 8 s (bands at 15 k-points) to 19 s (bands at 97 k-points) on 4 vCPUs (AMD EPYC), summing to 37 s.", "Our DFT code, HSE06 single point (8 atoms, 48 k-points): 23 s on 16 vCPUs (AMD EPYC).", "Our DFT code, r²SCAN single point with band energies (8 atoms, 80 k-points, bands at 4 k-points): 8 s on 4 vCPUs (AMD EPYC 9R45).", "Our DFT code, r²SCAN DFPT Γ-point phonons, permittivity and Born charges with their ground state (8 atoms, 48 k-points, further k-points of its own for the field's response): 2.2 min on 4 vCPUs (Intel Xeon Platinum 8488C).", "pydefect, finite-size charge corrections, 21 runs: 1 to 3 s each on 4 vCPUs, summing to 38 s.", "Its runs, timed or not, include those on the perfect crystal, and any on an element, but not those behind its hull of competing phases."]}}